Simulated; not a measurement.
{"series": "Capture at the (+1/0) level of interstitial Ir, in several hosts", "what_changes": "the host", "about": "These values are gathered from the members' own records, and the series may have further members that aren't given here. A pair of members is compared in the methods that have both. The methods disagree on it if two put it in opposite orders, each by more than any stated margin, and it's otherwise too close to tell if one is within that margin. Signs are counted likewise. A percentage is null where the mean size is within the margin. Agreement between methods doesn't show that they're right.", "quantities": [{"quantity": "the level above the valence band, in eV", "methods_and_checks": ["DFT, in supercells of 120 to 224 sites, with the screened hybrid HSE06, r²SCAN with 1/ε∞ of exact exchange (DD-r²SCAN), the middle-range hybrid HISS and plain r²SCAN. Each has its own band edges and its own curves, along the line between the two charges' minima. A small v is a vacancy. HSE06's levels passed their lab check, missing 55 measured ones, mostly in Si, Ge and GaN, by 0.13 eV on average (10% of the gap), while HISS's and r²SCAN's failed it. HSE06's differences within a host missed by 0.14 eV, nearly their own mean size, its only three in oxides were about 0.4 eV too shallow, and no gate oxide or silicon nitride was checked."], "members": [{"member": "Ir_i in silicon", "note": "Its own record has further notes.", "HSE06": 0.31, "DD-r²SCAN": 0.25, "HISS": 0.47, "r²SCAN": 0.09}, {"member": "Ir_i in zinc-blende GaAs", "note": "Its own record has further notes.", "HSE06": 0.39, "DD-r²SCAN": 0.37, "HISS": 0.52, "r²SCAN": 0.21}, {"member": "Ir_i in 4H-SiC", "note": "Its own record has further notes.", "HSE06": 1.79, "DD-r²SCAN": 1.87, "HISS": 2.12, "r²SCAN": 1.36}, {"member": "Ir_i in wurtzite GaN", "note": "Its own record has further notes.", "HSE06": 2.24, "HISS": 2.59, "r²SCAN": 1.63}, {"member": "Ir_i in monoclinic HfO₂", "note": "0 is never the stable charge. Its own record has further notes.", "HSE06": 5.04, "DD-r²SCAN": 5.5, "HISS": 5.87, "r²SCAN": 4.08}, {"member": "Ir_i in β-Si₃N₄", "note": "Its own record has further notes.", "HSE06": 3.12, "DD-r²SCAN": 3.82, "HISS": 3.85, "r²SCAN": 2.46}, {"member": "Ir_i in α-quartz SiO₂", "note": "Its own record has further notes.", "HSE06": 4.02, "DD-r²SCAN": 6.15, "HISS": 5.06, "r²SCAN": 3.02}, {"member": "Ir_i in α-Al₂O₃", "note": "0 is never the stable charge.", "HSE06": 5.5, "DD-r²SCAN": 6.51, "HISS": 6.26, "r²SCAN": 4.61}]}, {"quantity": "the mean of the two charges' relaxation energies, in eV", "methods_and_checks": ["DFT, in supercells of 120 to 224 sites, with the screened hybrid HSE06, r²SCAN with 1/ε∞ of exact exchange (DD-r²SCAN), the middle-range hybrid HISS and plain r²SCAN. Each has its own band edges and its own curves, along the line between the two charges' minima. A small v is a vacancy. These missed their lab check: 20 in HSE06, mostly in GaN, were too large by 0.17 eV on average (53% of their mean), as an offset and not a factor, though changes within a host were good to 28%."], "members": [{"member": "Ir_i in silicon", "note": "Its own record has further notes.", "HSE06": 0.11, "DD-r²SCAN": 0.1, "r²SCAN": 0.07}, {"member": "Ir_i in zinc-blende GaAs", "note": "Its own record has further notes. r²SCAN's rests on an extended curve."}, {"member": "Ir_i in 4H-SiC", "note": "Its own record has further notes.", "HSE06": 0.65, "DD-r²SCAN": 0.66, "HISS": 0.7, "r²SCAN": 0.61}, {"member": "Ir_i in wurtzite GaN", "note": "Its own record has further notes.", "HSE06": 1.08, "DD-r²SCAN": 1.09, "HISS": 1.21, "r²SCAN": 1.0}, {"member": "Ir_i in monoclinic HfO₂", "note": "0 is never the stable charge. Its own record has further notes. HSE06's and r²SCAN's rest on an extended curve.", "HSE06": 1.75, "DD-r²SCAN": 1.45, "HISS": 1.42, "r²SCAN": 1.66}, {"member": "Ir_i in β-Si₃N₄", "note": "Its own record has further notes.", "HSE06": 1.34, "HISS": 1.39, "r²SCAN": 1.33}, {"member": "Ir_i in α-quartz SiO₂", "note": "Its own record has further notes.", "HSE06": 1.88, "DD-r²SCAN": 2.04, "r²SCAN": 1.79}, {"member": "Ir_i in α-Al₂O₃", "note": "0 is never the stable charge.", "HSE06": 2.1, "DD-r²SCAN": 2.24, "HISS": 2.24, "r²SCAN": 2.02}]}, {"quantity": "the classical barrier to capturing an electron, in eV, where the level is in the gap and the curves give one under 2.5", "methods_and_checks": ["DFT, in supercells of 120 to 224 sites, with the screened hybrid HSE06, r²SCAN with 1/ε∞ of exact exchange (DD-r²SCAN), the middle-range hybrid HISS and plain r²SCAN. Each has its own band edges and its own curves, along the line between the two charges' minima. A small v is a vacancy. These missed their lab check: half of 16 in HSE06 were 0.12 to 2.3 eV where the measured activation energy is under 0.09, so a high one doesn't show that the real capture is slow."], "members": [{"member": "Ir_i in silicon", "note": "Its own record has further notes. HSE06's is not found, as too few points count."}, {"member": "Ir_i in zinc-blende GaAs", "note": "Its own record has further notes. HSE06's is not found, as the level stops moving."}, {"member": "Ir_i in 4H-SiC", "note": "Its own record has further notes."}, {"member": "Ir_i in wurtzite GaN", "note": "Its own record has further notes.", "HSE06": 0.01, "r²SCAN": 0.01}, {"member": "Ir_i in monoclinic HfO₂", "note": "0 is never the stable charge. Its own record has further notes. HSE06's, DD-r²SCAN's, HISS's and r²SCAN's rest on an extended curve.", "DD-r²SCAN": 0.07}, {"member": "Ir_i in β-Si₃N₄", "note": "Its own record has further notes. HSE06's is not found, as the level stops moving."}, {"member": "Ir_i in α-quartz SiO₂", "note": "Its own record has further notes. HISS's rests on an extended curve."}, {"member": "Ir_i in α-Al₂O₃", "note": "0 is never the stable charge. HSE06's, DD-r²SCAN's and r²SCAN's rest on an extended curve.", "HSE06": 0.04, "r²SCAN": 0.04}]}, {"quantity": "the classical barrier to capturing a hole, in eV, where the level is in the gap and the curves give one under 2.5", "methods_and_checks": ["DFT, in supercells of 120 to 224 sites, with the screened hybrid HSE06, r²SCAN with 1/ε∞ of exact exchange (DD-r²SCAN), the middle-range hybrid HISS and plain r²SCAN. Each has its own band edges and its own curves, along the line between the two charges' minima. A small v is a vacancy. These missed their lab check: half of 16 in HSE06 were 0.12 to 2.3 eV where the measured activation energy is under 0.09, so a high one doesn't show that the real capture is slow."], "members": [{"member": "Ir_i in silicon", "note": "Its own record has further notes. HSE06's and DD-r²SCAN's rest on an extended curve.", "HSE06": 0.08, "DD-r²SCAN": 0.06, "r²SCAN": 0.0}, {"member": "Ir_i in zinc-blende GaAs", "note": "Its own record has further notes. HSE06's, DD-r²SCAN's, HISS's and r²SCAN's rest on an extended curve.", "HSE06": 0.01, "DD-r²SCAN": 0.01, "HISS": 0.03, "r²SCAN": 0.0}, {"member": "Ir_i in 4H-SiC", "note": "Its own record has further notes. HSE06's is 0.8 to 1.4, by where the extension begins. In HSE06 the range of the hole's barrier includes an extension from a point at which two orbitals seem to mix, which tends to be too high."}, {"member": "Ir_i in wurtzite GaN", "note": "Its own record has further notes. HSE06's and DD-r²SCAN's rest on an extended curve."}, {"member": "Ir_i in monoclinic HfO₂", "note": "0 is never the stable charge. Its own record has further notes."}, {"member": "Ir_i in β-Si₃N₄", "note": "Its own record has further notes. HSE06's, DD-r²SCAN's, HISS's and r²SCAN's rest on an extended curve."}, {"member": "Ir_i in α-quartz SiO₂", "note": "Its own record has further notes. HSE06's rests on an extended curve."}, {"member": "Ir_i in α-Al₂O₃", "note": "0 is never the stable charge."}]}]}